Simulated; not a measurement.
{"formula": "Cu2NiS3", "space_group": "Imm2", "property": "magnetic ground state among collinear orders", "method": {"name": "r²SCAN", "program": "dft", "known_error": "On metals of V to Ni other than oxides and halides in our tests, it told rightly whether a magnet has a net moment or is an antiferromagnet in 82 of 96, made strong magnets' net moments 14% too large on average, and gave moments to 13 of 22 that have no magnetic order. Its competing phases and elements may have used any of our builds. Put on one zero, their energies agreed within 0.13 meV per atom in nine of ten, but about one magnetic run in fifty ended in another state."}, "notes": ["The moments are spins alone, and a site's is that within a sphere whose radius is about 0.4 of its atom's shortest bond.", "A label such as S2 counts that element's sites, in the structure's order.", "Plain r²SCAN's moments in the antiferromagnetic metals that we tested were about right where the measured ones are large, but 1 to 2 μB too high where those are about 2 μB or less. Plain r²SCAN also gives moments, small or large, to many metals that have no magnetic order.", "Without a U, r²SCAN can turn an insulating sulfide or selenide with moments into a metal, as r²SCAN did GaV₄S₈ in our tests, though most such metals had no gap in HSE06 either."], "caution": "Some of these results are doubtful; see the notes after them.", "values": {"magnetic_order": "antiferromagnetic", "kind_of_order_is_decided_in_this_method": true, "net_moment_μB_per_formula_unit": 0.0, "site_moments_μB": {"Ni": [0.95, -0.95], "S2": [0.07, -0.07]}, "list_of_orders": [{"order": "the ground state's order (spins opposed in all of the Ni–Ni pairs at 3.66 Å, none at 5.14 Å and half at 6.25 Å)", "energy_meV_per_magnetic_atom": -13.0}, {"order": "spins opposed in all of the Ni–Ni pairs at 3.66 Å, all at 5.14 Å and half at 6.25 Å", "energy_meV_per_magnetic_atom": -2.9}, {"order": "parallel spins", "energy_meV_per_magnetic_atom": 0}, {"order": "spins opposed in half of the Ni–Ni pairs at 3.66 Å, none at 5.14 Å and 1/4 at 6.25 Å", "energy_meV_per_magnetic_atom": 2.7}]}, "structure": {"cell": {"a": 3.628, "b": 10.806, "c": 5.186}, "sites": [["Cu", "4d", 0, 0.3322, 0], ["Ni", "2a", 0, 0, 0.0056], ["S", "2b", 0, 0.5, 0.7393], ["S", "4d", 0, 0.1614, 0.7553]], "relaxed_in": "r²SCAN", "starting_structure": "a calculated one from the Alexandria database"}, "ground_state": {"method": "r²SCAN", "program": "dft", "energy_above_hull_meV_per_atom": 22}, "notes_on_the_results": {"notes": ["By their coarse meshes of k-points, the list's energies can be several meV off.", "Spins are opposed in all of the Ni–Ni pairs at 3.63 Å and in none at 5.19 Å. The spins form alternating (110) layers, 3.4 Å apart.", "This is the lowest state found from eight collinear starts. The list's distances and energies, per Ni, are from rougher runs with fewer k-points, on the structure relaxed from parallel spins. With the two compared states relaxed and with the full k-points, this state lies 12.5 meV per Ni below parallel spins. The list leaves out further states, from +3.5 up.", "In its magnetic order, a distortion strains the crystal by up to 0.3%, which is averaged out in the structure that is given."]}}